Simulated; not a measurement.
{"series": "Pt on Si's site in 3C-SiC, at each charge, as a scatterer of heat", "what_changes": "the charge", "about": "These values are gathered from the members' own records, and the series may have further members that aren't given here. A pair of members is compared in the methods that have both. The methods disagree on it if two put it in opposite orders, each by more than any stated margin, and it's otherwise too close to tell if one is within that margin. Signs are counted likewise. A percentage is null where the mean size is within the margin. Agreement between methods doesn't show that they're right.", "quantities": [{"quantity": "the thermal resistivity that 1e20 defects per cm³ add at 300 K, in m K/kW", "methods_and_checks": ["Each value is from VASP's force constants in that method, our T-matrix for one defect, and phono3py's Boltzmann equation, with our own sum over the three lowest branches. HSE06 and PBEsol take part of their force constants from r²SCAN, so the three aren't independent. Scattering by free carriers is left out, and for dopants that give them the measured added resistivity is typically four times r²SCAN's. For other impurities r²SCAN's is typically off by a factor of 1.6, either way. Both missed our pass mark of 1.5. Defects nearly always lower the conductivity, so the tally of signs says little here."], "members": [{"member": "a charge of +2", "r²SCAN": 4.56, "HSE06": 4.5, "PBEsol": 4.84}, {"member": "a charge of +1", "note": "It's rough in r²SCAN, for a reason that its own record gives.", "r²SCAN": 10.1}]}, {"quantity": "the fall in the conductivity, as a mean over directions, at 300 K with 1e20 defects per cm³, in per cent", "methods_and_checks": ["Each value is from VASP's force constants in that method, our T-matrix for one defect, and phono3py's Boltzmann equation, with our own sum over the three lowest branches. HSE06 and PBEsol take part of their force constants from r²SCAN, so the three aren't independent. Scattering by free carriers is left out, and for dopants that give them the measured added resistivity is typically four times r²SCAN's. For other impurities r²SCAN's is typically off by a factor of 1.6, either way. Both missed our pass mark of 1.5. Defects nearly always lower the conductivity, so the tally of signs says little here."], "members": [{"member": "a charge of +2", "r²SCAN": 68.5, "HSE06": 70.0, "PBEsol": 69.1}, {"member": "a charge of +1", "note": "It's rough in r²SCAN, for a reason that its own record gives.", "r²SCAN": 82.7}]}, {"quantity": "the guest's mean stiffness against being moved alone, as a change in per cent from that of the atom that it replaces", "methods_and_checks": ["Each value is from VASP's force constants in that method, our T-matrix for one defect, and phono3py's Boltzmann equation, with our own sum over the three lowest branches. HSE06 and PBEsol take part of their force constants from r²SCAN, so the three aren't independent. Scattering by free carriers is left out, and for dopants that give them the measured added resistivity is typically four times r²SCAN's. For other impurities r²SCAN's is typically off by a factor of 1.6, either way. Both missed our pass mark of 1.5."], "members": [{"member": "a charge of +2", "r²SCAN": -25.0, "HSE06": -23.0, "PBEsol": -22.0}, {"member": "a charge of +1", "note": "It's rough in r²SCAN, for a reason that its own record gives.", "r²SCAN": -32.0}]}]}